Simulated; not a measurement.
{"material": "amorphous SiO₂/largely crystalline HfO₂ with an oxide layer of Be", "family": "dipole layers between amorphous silica and largely crystalline hafnia", "design": {"dopant": "Be", "codopant": null, "share": 50}, "added_cations_1e14_per_cm2": {"Be": 7.26}, "method": "Learned potentials made this structure. NEP89 quenched the two films, and PET-MAD relaxed them, and then, with every mass set to 25 u, melted the middle of the stack at 5000 K, held it at 3200 K for 4.5 ps, cooled it to 1400 K in 9 ps and then to 100 K, and relaxed it. r²SCAN at 500 eV (PAW, Γ point, dipole correction) then relaxed it for up to 12 steps, towards 0.12 eV/Å. Atoms tagged 0 stayed where the potentials put them, and those tagged 2 moved as one body. The undoped stacks' and crystalline oxides' values were calculated beforehand in the DFT code, with the same PAW files. A threshold shift is the vacuum step of a blank, which is the same stack with a layer of HfO₂, less this stack's.", "check_against_measurements": "This method missed its check: for six elements, differences between mean shifts were 0.32 V off, where 0.25 was allowed and predicting no change gives 0.44. That supports a large change's direction, and not its size. The other quantities are unchecked. No measured shift was compared for Be.", "limits": "There is no silicon channel, gate metal or fixed charge, and the layer was put at the interface by hand. The potentials have no explicit long-range electrostatics. PET-MAD's energies favour large dipoles more than r²SCAN's do, so it probably exaggerates differences between layers. The slab's free faces can set its gap. The melt's height is fixed by an assumed volume for each oxide, which the added thickness mostly repeats.", "note": "This is one small glass. Its step scatters from glass to glass by 0.6 to 1.2 V, depending on the layer, so only the mean of many is a prediction. A state's shares are as the DFT code divides it among the atoms, and another division would give other shares.", "zero_of_the_shifts": "The blank only adds HfO₂ to HfO₂, which should shift nothing, yet its vacuum step lies 0.26 ± 0.05 V from that of the stack with no layer, for an unknown cause. So the zero of these shifts is unsure by about that much, and those from the blank were mostly more negative than the measured ones.", "threshold_shift_of_all_cells_V": {"mean": 0.151, "standard_error": 0.078, "cells": 127, "mean_from_the_stack_with_no_layer": 0.411}, "r2SCAN": {"vacuum_step_hafnia_less_silica_eV": -1.653, "slab_gap_eV": 4.278, "highest_filled_state_shares": {"O": 0.94, "Si": 0.01, "Hf": 0.04, "Be": 0.01}, "lowest_empty_state_shares": {"O": 0.39, "Si": 0.0, "Hf": 0.61, "Be": 0.0}, "threshold_shift_V": -0.275, "largest_force_left_eV_per_angstrom": 0.088, "dopants": {"Be": {"effective_coordination_number": 3.3, "oxygen_bond_angstrom": 1.594, "share_of_its_oxygens_on_Si": 0.58, "share_of_its_oxygens_on_Hf": 0.62}}, "Si_O_Si_bridges": 37, "oxygens_on_one_Si": 22, "O_O_bonds": 0}, "structure_from_the_learned_potentials": {"cell_angstrom": [10.5, 10.5, 27.0], "elements": "O O O O Si O O Si Si Si O O Si O O O O Si Si O O O O O Si Si O Si O O O O O Si Si Si O Si Si Si Si O O O O O O Si O O O O O O O O O O Si Si Si O O Si O O Si O O O Si O O O O O Hf O O Hf O O O O Hf O O O O O O O Hf O Hf O Hf O O Hf O O Hf Hf Hf Hf O Hf Hf O O Hf O O Hf O O O O O O Hf Hf O Hf O O O O O Hf Hf Hf O O Hf O Hf O O Hf O O O O Be O O Be Be O Be Be Be O O O Be O Be", "tags": "1011010000011000100100010110010101111111100011011001010111101110100100012111122221221221111122111222111211122112121221212111211212122222122112221111111111111111", "positions_angstrom": [[2.25, 6.97, 9.99], [8.428, 9.501, 7.148], [1.26, 2.294, 9.333], [2.648, 9.667, 16.156], [6.46, 1.243, 5.671], [0.768, 8.012, 14.384], [7.334, 5.438, 5.388], [0.918, 10.482, 6.185], [5.293, 10.36, 7.916], [8.407, 6.592, 5.847], [3.147, 2.494, 5.754], [0.184, 5.538, 10.384], [5.579, 7.353, 13.271], [2.041, 4.934, 5.724], [6.105, 4.55, 7.638], [6.341, 0.931, 7.264], [5.494, 0.185, 9.497], [0.314, 2.493, 7.998], [7.405, 8.448, 7.843], [1.99, 9.575, 9.752], [0.814, 1.424, 6.908], [8.409, 8.034, 5.016], [5.873, 8.886, 7.455], [5.076, 5.622, 9.571], [0.693, 5.272, 6.592], [2.909, 8.388, 10.409], [1.094, 1.09, 12.092], [3.574, 0.929, 5.8], [9.287, 2.164, 8.391], [5.226, 2.857, 9.534], [3.861, 0.274, 7.275], [9.856, 7.106, 12.343], [2.281, 0.068, 5.287], [0.559, 9.416, 8.99], [0.726, 6.69, 15.37], [0.206, 5.824, 12.01], [4.084, 7.384, 14.02], [0.833, 6.612, 9.347], [9.123, 1.376, 9.789], [7.615, 9.671, 12.984], [0.614, 1.392, 13.618], [7.872, 6.982, 7.339], [10.147, 10.115, 5.237], [5.003, 0.852, 5.001], [6.389, 8.766, 13.828], [10.413, 7.958, 9.291], [0.218, 3.897, 7.257], [6.782, 1.646, 14.603], [1.48, 2.651, 14.182], [9.927, 5.966, 5.821], [1.153, 6.205, 7.82], [5.638, 7.164, 11.675], [7.592, 0.254, 5.011], [9.798, 2.313, 10.924], [3.555, 4.084, 7.765], [9.052, 9.294, 13.51], [1.814, 6.123, 12.615], [3.158, 2.444, 16.609], [0.954, 2.332, 10.964], [6.264, 4.364, 6.006], [5.552, 7.143, 10.019], [9.952, 10.476, 9.56], [1.949, 3.456, 11.536], [4.898, 4.13, 8.678], [10.4, 2.596, 16.366], [6.743, 2.852, 5.556], [3.355, 4.049, 6.139], [0.687, 0.205, 14.716], [0.94, 9.397, 7.389], [4.732, 4.597, 5.451], [8.635, 9.6, 5.538], [6.936, 7.896, 9.388], [4.575, 9.455, 20.183], [8.464, 7.856, 18.159], [0.705, 7.716, 18.409], [8.186, 4.164, 18.295], [2.312, 4.233, 13.328], [7.344, 0.709, 21.943], [2.046, 9.454, 19.977], [0.804, 2.456, 21.565], [7.343, 7.711, 21.955], [5.438, 0.887, 15.122], [7.343, 4.204, 21.949], [4.9, 4.21, 21.992], [4.119, 0.628, 16.627], [4.9, 7.704, 21.994], [4.579, 2.458, 20.178], [10.23, 4.505, 12.83], [8.434, 0.661, 18.202], [5.829, 0.764, 17.883], [3.156, 4.264, 18.351], [4.382, 8.259, 9.721], [6.049, 2.456, 21.572], [9.822, 9.455, 20.186], [5.721, 4.61, 14.951], [0.022, 9.275, 16.601], [7.095, 2.456, 17.82], [4.902, 0.708, 21.994], [7.295, 5.964, 19.994], [6.047, 9.455, 21.575], [7.304, 0.676, 13.448], [3.473, 7.546, 18.234], [9.636, 0.691, 16.274], [0.798, 5.956, 21.568], [1.507, 2.686, 17.825], [1.64, 9.553, 17.963], [7.807, 9.748, 16.025], [3.46, 7.706, 20.463], [6.043, 5.957, 21.575], [8.242, 4.752, 15.58], [0.613, 0.805, 17.884], [8.708, 7.708, 20.476], [0.604, 4.453, 17.978], [7.293, 9.457, 19.99], [8.041, 5.876, 17.236], [4.578, 5.958, 20.175], [10.156, 4.21, 21.996], [4.055, 5.233, 16.158], [2.097, 7.709, 21.941], [5.426, 9.03, 16.507], [9.824, 5.959, 20.182], [1.779, 5.987, 18.022], [7.06, 9.592, 17.856], [3.179, 0.469, 18.4], [3.464, 4.207, 20.46], [9.589, 1.91, 13.942], [2.939, 8.527, 11.994], [2.05, 2.458, 19.977], [2.095, 6.955, 16.204], [2.097, 4.203, 21.934], [4.285, 7.216, 16.413], [3.465, 0.706, 20.46], [8.711, 4.208, 20.475], [10.157, 0.707, 21.994], [9.826, 2.46, 20.182], [0.802, 9.454, 21.567], [0.884, 5.132, 14.955], [8.714, 0.707, 20.472], [2.097, 0.704, 21.931], [7.241, 9.475, 11.475], [9.775, 3.77, 14.73], [2.047, 5.962, 19.981], [10.154, 7.704, 21.999], [7.299, 2.462, 19.988], [4.179, 4.247, 13.727], [6.123, 1.692, 9.521], [6.633, 3.112, 14.032], [5.651, 3.451, 16.902], [10.033, 8.201, 13.316], [4.056, 3.875, 17.069], [7.803, 1.845, 15.94], [6.432, 9.386, 15.328], [6.762, 10.315, 10.395], [9.953, 7.983, 17.427], [9.916, 6.731, 16.373], [6.381, 6.176, 13.982], [7.537, 1.18, 10.057], [1.168, 9.362, 15.302], [6.228, 6.446, 16.765], [2.796, 7.4, 12.957]]}, "structure_after_r2SCAN": {"cell_angstrom": [10.5, 10.5, 27.0], "elements": "O O O O Si O O Si Si Si O O Si O O O O Si Si O O O O O Si Si O Si O O O O O Si Si Si O Si Si Si Si O O O O O O Si O O O O O O O O O O Si Si Si O O Si O O Si O O O Si O O O O O Hf O O Hf O O O O Hf O O O O O O O Hf O Hf O Hf O O Hf O O Hf Hf Hf Hf O Hf Hf O O Hf O O Hf O O O O O O Hf Hf O Hf O O O O O Hf Hf Hf O O Hf O Hf O O Hf O O O O Be O O Be Be O Be Be Be O O O Be O Be", "tags": "1011010000011000100100010110010101111111100011011001010111101110100100012111122221221221111122111222111211122112121221212111211212122222122112221111111111111111", "positions_angstrom": [[2.257, 6.959, 9.992], [8.428, 9.501, 7.148], [1.288, 2.255, 9.296], [2.774, 9.471, 16.042], [6.46, 1.243, 5.671], [0.884, 7.86, 14.3], [7.334, 5.438, 5.388], [0.918, 10.482, 6.185], [5.293, 10.36, 7.916], [8.407, 6.592, 5.847], [3.147, 2.494, 5.754], [0.252, 5.452, 10.344], [5.689, 7.261, 13.236], [2.041, 4.934, 5.724], [6.105, 4.55, 7.638], [6.341, 0.931, 7.264], [5.519, 0.172, 9.5], [0.314, 2.493, 7.998], [7.405, 8.448, 7.843], [1.987, 9.554, 9.769], [0.814, 1.424, 6.908], [8.409, 8.034, 5.016], [5.873, 8.886, 7.455], [5.057, 5.614, 9.562], [0.693, 5.272, 6.592], [2.916, 8.372, 10.419], [1.182, 0.974, 12.01], [3.574, 0.929, 5.8], [9.287, 2.164, 8.391], [5.239, 2.853, 9.527], [3.861, 0.274, 7.275], [9.936, 6.963, 12.312], [2.281, 0.068, 5.287], [0.564, 9.394, 8.989], [0.841, 6.534, 15.279], [0.306, 5.701, 11.968], [4.189, 7.29, 14.002], [0.846, 6.59, 9.344], [9.142, 1.362, 9.784], [7.728, 9.546, 12.903], [0.724, 1.244, 13.547], [7.872, 6.982, 7.339], [10.147, 10.115, 5.237], [5.003, 0.852, 5.001], [6.503, 8.668, 13.767], [10.422, 7.934, 9.304], [0.218, 3.897, 7.257], [6.92, 1.448, 14.551], [1.593, 2.504, 14.116], [9.927, 5.966, 5.821], [1.153, 6.205, 7.82], [5.669, 7.117, 11.644], [7.592, 0.254, 5.011], [9.862, 2.263, 10.921], [3.555, 4.084, 7.765], [9.168, 9.169, 13.424], [1.914, 6.011, 12.569], [3.279, 2.208, 16.519], [1.018, 2.245, 10.923], [6.264, 4.364, 6.006], [5.558, 7.128, 9.996], [9.948, 10.452, 9.54], [2.047, 3.345, 11.481], [4.898, 4.13, 8.678], [10.53, 2.375, 16.308], [6.743, 2.852, 5.556], [3.355, 4.049, 6.139], [0.793, 0.052, 14.643], [0.94, 9.397, 7.389], [4.732, 4.597, 5.451], [8.635, 9.6, 5.538], [6.934, 7.868, 9.369], [4.68, 9.218, 20.094], [8.573, 7.635, 18.056], [0.8, 7.45, 18.314], [8.293, 3.95, 18.195], [2.407, 4.113, 13.266], [7.449, 0.472, 21.853], [2.151, 9.217, 19.887], [0.909, 2.219, 21.476], [7.449, 7.475, 21.865], [5.699, 0.468, 15.083], [7.449, 3.968, 21.86], [5.006, 3.973, 21.902], [4.242, 0.414, 16.574], [5.006, 7.467, 21.904], [4.684, 2.221, 20.088], [10.37, 4.378, 12.797], [8.558, 0.454, 18.136], [5.952, 0.559, 17.814], [3.264, 4.005, 18.275], [4.386, 8.251, 9.728], [6.154, 2.219, 21.482], [9.928, 9.218, 20.096], [5.818, 4.493, 14.912], [0.147, 9.054, 16.522], [7.195, 2.251, 17.742], [5.007, 0.471, 21.904], [7.4, 5.728, 19.904], [6.153, 9.218, 21.485], [7.468, 0.575, 13.34], [3.56, 7.377, 18.153], [9.754, 0.471, 16.262], [0.904, 5.719, 21.478], [1.616, 2.449, 17.738], [1.779, 9.264, 17.865], [7.918, 9.614, 15.957], [3.566, 7.469, 20.373], [6.148, 5.72, 21.485], [8.331, 4.541, 15.471], [0.763, 0.558, 17.821], [8.813, 7.471, 20.387], [0.721, 4.233, 17.902], [7.399, 9.22, 19.9], [8.151, 5.663, 17.123], [4.683, 5.721, 20.085], [10.261, 3.973, 21.907], [4.117, 5.067, 16.156], [2.202, 7.472, 21.851], [5.536, 8.828, 16.48], [9.929, 5.723, 20.092], [1.93, 5.735, 17.916], [7.183, 9.366, 17.762], [3.317, 0.196, 18.312], [3.569, 3.97, 20.37], [9.71, 1.798, 13.833], [2.955, 8.472, 12.01], [2.156, 2.222, 19.887], [2.191, 6.826, 16.132], [2.202, 3.966, 21.844], [4.373, 7.068, 16.314], [3.571, 0.469, 20.371], [8.817, 3.971, 20.385], [10.262, 0.471, 21.905], [9.932, 2.223, 20.093], [0.908, 9.217, 21.477], [1.05, 4.966, 14.911], [8.819, 0.47, 20.382], [2.202, 0.467, 21.841], [7.329, 9.396, 11.394], [9.93, 3.594, 14.675], [2.153, 5.726, 19.892], [10.26, 7.467, 21.909], [7.404, 2.225, 19.898], [4.259, 4.222, 13.69], [6.131, 1.687, 9.551], [6.533, 2.882, 14.039], [5.731, 3.227, 16.836], [10.133, 8.064, 13.265], [4.163, 3.66, 16.994], [7.94, 1.689, 15.865], [6.437, 9.435, 15.251], [6.802, 10.304, 10.389], [10.062, 7.748, 17.33], [10.006, 6.538, 16.24], [6.478, 6.043, 13.889], [7.556, 1.179, 10.071], [1.294, 9.205, 15.205], [6.334, 6.197, 16.625], [2.873, 7.304, 12.931]]}, "run_times": ["melt and quench of 2 cells with the learned potential PET-MAD, 64 runs (160 atoms): 2,552 to 5,423 s each on 4 vCPUs (AMD EPYC, Intel Xeon).", "r²SCAN relaxation, 127 runs (160 atoms): 100 to 763 s each on 16 vCPUs (AMD EPYC, Intel Xeon).", "HSE06 single point, 4 runs (160 atoms): 381 to 795 s each on 16 vCPUs (AMD EPYC, Intel Xeon)."]}